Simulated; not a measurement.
{"formula": "UB4", "space_group": "P4/mbm", "property": "magnetic ordering temperature, exchange couplings and magnons", "method": {"name": "r²SCAN linear response, with a classical Monte Carlo", "program": "The DFT code and UppASD 6.0.2"}, "notes": ["The spins are turned slightly, with all the electrons free to relax, and the energy is mapped on E = −Σ J e·e over pairs of unit vectors, so a positive J favours parallel spins.", "The response is on a k-mesh of 432 points, with 212 empty bands and a smearing of 0.1 eV.", "The Curie–Weiss temperature is much rougher than an ordering temperature, and can have the wrong sign where couplings compete.", "The remaining notes are on the crystal's structure and ground state.", "A partly filled 5f shell has several states in r²SCAN, and a calculation can end in one that is up to 0.1 eV per atom above the lowest, with another gap and another ranking of the magnetic orders. In our tests, r²SCAN's volumes for metals with moments on uranium ran from 4% too small to 7% too large.", "DFT can miss strong correlation in the 5f bands of uranium, so the real states at the Fermi level may be quite different.", "r²SCAN can give a metal moments that are too large, or that the real one lacks, and can choose the wrong order."], "caution": "Some of these results are doubtful; see the notes after them.", "structure": {"cell": {"a": 7.096, "c": 4.013}, "sites": [["U", "4g", 0.1887, 0.6887, 0], ["B", "4e", 0, 0, 0.2004], ["B", "4h", 0.4122, 0.9122, 0.5], ["B", "8j", 0.0377, 0.1774, 0.5]], "relaxed_in": "r²SCAN", "starting_structure": "a measured one from the Crystallography Open Database"}, "values": {"neel_temperature_K": null}, "ground_state": {"method": "r²SCAN", "program": "dft", "energy_above_hull_meV_per_atom": 0, "magnetic_order": "antiferromagnetic"}, "notes_on_the_results": {"notes": ["Because of the f moments of U, none of the figures below is given as a value.", "In this calculation it is a metal. Its spins are U 2.13 μB, with what they induce around them. Spin–orbit coupling is left out, and the functional describes the f moments of U badly, so what follows may be far from the truth.", "The chief couplings in meV, each with the first atom's number of such neighbours and how their spins lie: U–U −17.7 (2 at 3.65 Å, opposed), +14.9 (2 at 3.65 Å, parallel), −2.2 (1 at 3.79 Å, opposed), +5.9 (2 at 4.01 Å, parallel), −16.8 (1 at 5.17 Å, opposed), −11.0 (1 at 5.17 Å, opposed), +1.7 (4 at 5.43 Å, parallel), −0.6 (4 at 5.43 Å, opposed), −7.2 (4 at 6.54 Å, opposed).", "All of one atom's couplings add up to: U +166 meV. In such a sum each counts as positive where it favours this order. The model fades them out between 7 and 14 Å, and each sum is of the faded ones, though the chief couplings are given whole. Pairs that the crystal's symmetry relates have different couplings in this order, which no Heisenberg model on a rigid lattice would give. One cause may be that the order strains the cell, so that the pairs' lengths differ from those listed by up to 0.02 Å. The couplings are therefore averaged for all but the magnons, and then add up to: U +81.0 meV. In the model, parallel spins lie 63 meV per spin above this order, with the structure held.", "In the model this order is stable against every small turn, so no spiral, canting or other order lies lower.", "In a classical Monte Carlo (UppASD) it orders at 240 K, against 313 K in mean field. The Curie–Weiss temperature is −176 K.", "Magnons, by UppASD's linear spin-wave theory without anisotropy: their band is 195 meV wide, and long waves travel at 66 km/s in the fastest direction and 46 in the slowest. The higher magnons would be broadened by the electrons' spin flips.", "The remaining notes are on the crystal's structure and ground state.", "The ground state's moments on uranium are the spins alone, without the orbital moments that spin–orbit coupling brings. The real moments on uranium, and their order, may be quite different, and in many such metals they vanish.", "In its magnetic order, a distortion strains the crystal by up to 0.2% and shifts atoms by up to 0.01 Å, which is averaged out in the structure that is given.", "Spin–orbit coupling takes the ground state's density of states at the Fermi level from 0.11 to 0.22 per eV per atom."]}, "run_times": {"this_property": ["r²SCAN single point (20 atoms, 72 k-points, spin-polarised, light settings): 1.8 min on 4 vCPUs (AMD EPYC).", "r²SCAN single point with exchange couplings (20 atoms, 432 k-points, spin-polarised): 45 min on 16 vCPUs (AMD EPYC).", "UppASD, classical Heisenberg Monte Carlo temperature scan with the model's ground state and spin waves (4 spins and 462 couplings per cell, supercells of some thousands of spins): 32 s on 16 vCPUs (AMD EPYC).", "Together these used 12 vCPU-hours."]}}